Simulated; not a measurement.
{"property": "adsorption energy", "adsorbate": "H2O2", "adsorbate_name": "hydrogen peroxide", "adsorbate_formula": "H2O2", "surface": "bare Pt(111)", "series": ["Adsorption of oxidants on bare Pt(111), changing the oxidant", "Adsorption of H2O2 on the close-packed faces of bare metals, changing the metal"], "definition": "The energy of the slab with one adsorbate, less those of the relaxed clean slab and the free adsorbate, so that a negative one means binding. It has no zero-point, thermal or spin–orbit term.", "method": "Plane-wave PAW DFT, with a dipole correction and Gaussian smearing of 0.2 eV, extrapolated to none. r²SCAN+rVV10 relaxed the slabs at a cutoff of 570 eV with a Γ-centred 3×3 mesh. rev-vdW-DF2, vdW-DF2 and RPBE each relaxed the lowest structure and its references again, with no search of its own (so a looser form may be lower in it) and with the slab scaled to its own lattice, at 510 eV (570 for vdW-DF2). The free adsorbate is in a box, at Γ with 0.01 eV of smearing. The DFT code's cutoffs are the middle of a smooth edge, and its single points have its search for lower electronic states. The slab's runs have no spin.", "slab": "The slab was cut from the bulk crystal, with 4 atomic layers. The lowest 2 are held at the bulk's places. Its cell has 64 Pt, and one adsorbate on one side, which is 0.94 per nm².", "search": "The learned potential PET-MAD with D3 and another learned potential proposed poses from 208 starts and 48 further moves. DFT took a few steps in 11 trials, and went on to relax 5. The search was for the whole molecule, and didn't look for its reactions, whose products may lie much lower. Starts were put in contact, so a barrier may lie between the gas and a structure here.", "known_errors": "Against 16 measured energies of NH₃ and small organic molecules on Cu, Ag, Au and Pt, r²SCAN+rVV10 failed our check. It missed them by 0.22 eV on average (31% of their mean), always binding too strongly, and changes between like cases by 0.22 eV (42%). The other methods' errors in the energies were 11% in rev-vdW-DF2, 34% in vdW-DF2 and 55% in RPBE (4 cases). Against the RPA on its own structures, on Cu, Ru, Mo and TiN, r²SCAN+rVV10 bound molecules more strongly by 0.42 eV on average (44%, in 38 cases), and atoms and radicals by 0.45 eV (12%, in 17). rev-vdW-DF2 did so by 21% and 13%. In 70 random cases, two searches that were at least as thorough as this one differed by over 0.05 eV in five (by up to 1.2 eV, or about 50%), and in a sixth only one of them found a minimum with the molecule whole. So a lower structure is missed in a few per cent or more. In 25 cases, 1.3 to 2 times the area moved the energy by 0.02 eV on average (1%), and 0.19 at most. On ten metallic faces two more held layers moved CO's and O's energies by 0.06 eV on average (2%), and by 0.13 at most.", "notes": ["The energies here count from the unsheared slab, with the crystal's own stacking."], "adsorption_energy_eV": {"r²SCAN+rVV10": -0.63, "rev-vdW-DF2": -0.49, "vdW-DF2": -0.36, "RPBE": -0.04}, "agreement": "The 4 functionals agree on the sign. They span 0.59 eV, or 94% of r²SCAN+rVV10's value.", "lower_product_from_another_start": {"about": "So in r²SCAN+rVV10 the whole adsorbate is at best metastable. The barrier to this wasn't calculated and may be high, and other products may lie lower.", "binding": "It is split into 2 × OH (bonded to the surface's Pt). Within the adsorbate 1 O–O bond opened.", "energy_from_the_same_zero_eV": {"r²SCAN+rVV10": -2.76, "rev-vdW-DF2": -2.44, "vdW-DF2": -2.41, "RPBE": -1.73}}, "in_r²SCAN+rVV10": {"geometry": {"about": "A bond here is a distance within 0.4 Å of the sum of two covalent radii, or 0.3 Å with H.", "binding": "1 of its O is bonded to 1 Pt of the surface.", "bonds_to_the_surface": {"adsorbate O (which had bonds to 1 H and 1 O) to surface Pt": {"ang": [2.28], "bond_index_ICOBI": [0.18]}}, "height_of_its_lowest_O_over_the_outermost_Pt_ang": 2.31, "its_most_changed_bonds_free_and_adsorbed_ang": {"O–H": [[0.966, 0.987], [0.965, 0.974]], "O–O": [[1.451, 1.453]]}, "angles_free_and_adsorbed_deg": {"at its bonded O": [[100.2], [102.0]]}, "largest_move_in_the_slab_but_for_H_ang": {"Pt": 0.05}, "shortest_distance_to_its_periodic_images_ang": 8.98}, "parts_of_the_energy_eV": {"straining_the_slab": 0.02, "straining_the_adsorbate": 0.02, "joining_the_two_in_those_shapes": -0.67}, "rVV10's_term_within_the_whole_eV": -0.21, "bader_charges_e": {"net_on_the_adsorbate's_atoms": 0.05, "at_its_closest_bonds_before_and_after": {"adsorbate O (which had bonds to 1 H and 1 O)": [-0.57, -0.58], "surface Pt": [-0.05, 0.09]}}, "dipole_of_the_free_adsorbate_debye": 1.75, "work_function_clean_and_covered_eV": [5.82, 5.75], "d_band_centre_of_the_clean_site_from_the_fermi_level_eV": {"Pt": -2.36}, "vibrations": {"about": "Harmonic and unscaled. The slab is fixed. Modes against the surface are rough, and those under 100 cm⁻¹ aren't listed.", "free_per_cm": [3758, 3757, 1439, 1333, 942, 377], "adsorbed_per_cm": [3621, 3320, 1425, 1311, 869, 581, 284, 261, 150], "change_of_zero_point_energy_on_adsorption_eV": 0.02}, "structure": {"about": "In Å, from the slab's nearest atom, with z along the outward normal.", "cell_ang": [[11.102, 0.0, 0.0], [-5.551, 9.615, 0.0], [0.0, 0.0, 24.0]], "adsorbate": ["O -0.09 0.07 2.28", "O 0.92 0.89 2.93", "H -0.90 0.58 2.43", "H 1.27 1.40 2.16"], "nearest_atoms_of_the_slab": ["Pt 0.00 0.00 0.00", "Pt 1.40 2.44 -0.03", "Pt 2.80 0.01 -0.04", "Pt -1.39 2.44 -0.04", "Pt -2.79 0.02 -0.03", "Pt -1.40 -2.41 -0.04", "Pt 1.40 -2.41 -0.04", "Pt 4.16 2.42 -0.03", "Pt 0.00 4.83 -0.03", "Pt 2.78 4.82 -0.03"]}}, "as_the_other_functionals_relaxed_it": {"rev-vdW-DF2": {"lattice_longer_by_percent": 0.7, "bond_from_its_O_to_Pt_ang": 2.33}, "vdW-DF2": {"lattice_longer_by_percent": 4.9, "binding": "Its O is near enough to the surface's Pt for a long or partial bond.", "distance_from_its_O_to_Pt_ang": 2.54}, "RPBE": {"lattice_longer_by_percent": 1.7, "binding": "No atom of it is within bonding distance of the surface, and it has no ordinary hydrogen bond.", "distance_from_its_O_to_Pt_ang": 2.86}}, "orbital_levels_from_the_vacuum_eV": {"about": "An empty level within 1.2 eV of the vacuum is left out.", "r²SCAN+rVV10": {"free_adsorbate": {"highest_filled": -6.84}}}, "runs_below": "They are those on the slab with its adsorbate, and any that ran out of memory. The references' had like inputs, and are left out with their warnings. The first steps were stopped after six on purpose, which the DFT code can call a failure.", "run_times": ["relaxations with a learned potential, and not DFT (68 atoms): 14 s on one shared H100.", "search for poses with the learned potential PET-MAD-S 1.6.0 and D3 (68 atoms): 728 s on 16 vCPUs (AMD EPYC).", "r²SCAN+rVV10 first steps from several poses in the DFT code, 4 runs (68 atoms): 808 to 1,581 s each on 8 vCPUs (AMD EPYC, Intel Xeon).", "r²SCAN+rVV10 relaxation, 4 runs (68 atoms): 250 to 1,860 s each on 8 vCPUs (AMD EPYC, Intel Xeon).", "r²SCAN+rVV10 forces at displaced structures, for vibrations, in the DFT code (68 atoms): 6,001 s on 8 vCPUs (Intel Xeon).", "r²SCAN+rVV10 single point, 3 runs (68 atoms): 452 to 1,291 s each on 8 vCPUs (AMD EPYC, Intel Xeon).", "rev-vdW-DF2 relaxation, 2 runs (68 atoms): 303 to 423 s each on 8 vCPUs (AMD EPYC, Intel Xeon).", "rev-vdW-DF2 single point, 2 runs (68 atoms): 92 to 215 s each on 8 vCPUs (AMD EPYC, Intel Xeon).", "vdW-DF2 relaxation, 2 runs (68 atoms): 408 to 722 s each on 8 vCPUs (Intel Xeon).", "vdW-DF2 single point, 2 runs (68 atoms): 154 to 224 s each on 8 vCPUs (Intel Xeon).", "RPBE relaxation, 2 runs (68 atoms): 367 to 786 s each on 8 vCPUs (Intel Xeon).", "RPBE single point, 2 runs (68 atoms): 72 to 221 s each on 8 vCPUs (AMD EPYC, Intel Xeon)."]}